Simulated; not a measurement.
{"material": "Cmc2₁ Si₂N₂O(100) on Im-3m Fe(110)", "what": "A dielectric film's permittivity, and the inverse capacitance of its ideal interface, calculated in r²SCAN+rVV10", "check_against_measurements": "The interface capacitance from this method failed its check against measurements, so it is only an ideal, abrupt interface's and shouldn't be taken for a real device's. On six measured capacitors it did worse than guessing, being about 60 m²/F too low for two of amorphous Al₂O₃, for which sapphire stood in, and from 7 too low to 9 too high for the others. The permittivities were far better than guessing, but also missed the bars that were set beforehand: the static one through a few crystals with soft modes, and the electronic one narrowly.", "cell": {"method": "Both lattices are from r²SCAN+rVV10 in VASP, and the electrode is strained to fit the film. This is the pair's smallest fit, whose faces needn't be those that would grow. The learned potential PET-MAD, with D3's dispersion, relaxed 32 placings and chose the endings and how the two lie. The potential has no spin, so it held the electrode rigid, with stand-ins for any Fe or Co. r²SCAN+rVV10 in our DFT code then relaxed the stack to 0.01 eV/Å, within any symmetry that it nearly had, and with the electrode's last 3 Å held where that potential left it. In DFT the electrode started as a ferromagnet. It wasn't searched for unstable modes, and nothing tests whether the two would react.", "film": {"bulk_lattice_lengths_A": [8.874, 5.489, 4.849], "atoms": 100, "thickness_between_outer_atoms_A": 22.1, "plane_at_the_interface_before_relaxing": "2 O"}, "electrode": {"bulk_lattice_lengths_A": [2.855, 2.855, 2.855], "atoms": 45, "thickness_between_outer_atoms_A": 8.0, "plane_at_the_interface_before_relaxing": "9 Fe", "strain_in_the_plane": "+3.6% and −1.0%"}, "shortest_distance_across": "1.92 Å, from the electrode's Fe to the film's O"}, "with_frozen_ions": {"method": "r²SCAN+rVV10, with electrons and then holes drawn in by a charged sheet over the film. The ions are frozen.", "program": "our DFT code", "no_value": "The gate changed the filling of the film's own levels by more than our limit, which is 2% of the added carriers, with both electrons and holes. That says nothing of a real stack's leakage, since this functional's gaps are too narrow and the levels may belong to the film's cut faces."}, "bulk_crystal": {"method": "The dielectric response of the film's bulk crystal in r²SCAN+rVV10, along the film's normal, at 0 K and in a fixed cell", "program": "our DFT code", "known_error": "Against measurements, the electronic value was 5% too high on average (41 crystals). The static one was a median of 5% off (43), but up to 60% too high where a mode is soft, and over three times too high in rutile.", "pressure_at_this_lattice_GPa": -0.4, "static_permittivity": 5.38, "electronic_permittivity": 3.03}, "structure": {"about": "As relaxed above. The first 100 atoms are the film's.", "cell_in_the_plane_A": [[4.849, 0.0], [0.0, 10.979]], "symbols": "O Si Si N N N N Si Si O O Si Si N N N N Si Si O O Si Si N N N N Si Si O O Si Si N N N N Si Si O O Si Si N N N N Si Si O O Si Si N N N N Si Si O O Si Si N N N N Si Si O O Si Si N N N N Si Si O O Si Si N N N N Si Si O O Si Si N N N N Si Si O Fe Fe Fe Fe Fe Fe Fe Fe Fe Fe Fe Fe Fe Fe Fe Fe Fe Fe Fe Fe Fe Fe Fe Fe Fe Fe Fe Fe Fe Fe Fe Fe Fe Fe Fe Fe Fe Fe Fe Fe Fe Fe Fe Fe Fe", "positions_A": "0.35 1.42 37.26; 0.07 1.75 35.81; 2.41 3.38 35.28; 3.24 1.95 35.23; 0.77 3.33 35.24; 0.76 0.62 34.60; 3.22 4.73 34.75; 2.43 0.73 34.33; 0.05 4.59 34.32; 0.23 4.16 32.76; 2.75 1.00 32.76; 4.86 4.51 31.20; 2.44 0.68 31.19; 3.19 4.66 30.82; 0.77 0.54 30.84; 0.76 3.28 30.25; 3.19 1.91 30.25; 2.44 3.43 29.89; 4.87 1.77 29.89; 0.28 1.41 28.33; 2.70 3.77 28.32; 4.86 1.76 26.76; 2.44 3.42 26.76; 3.19 1.91 26.40; 0.76 3.28 26.40; 0.76 0.53 25.81; 3.18 4.65 25.81; 2.44 0.68 25.45; 4.86 4.50 25.45; 0.26 4.14 23.89; 2.71 1.03 23.89; 4.86 4.50 22.33; 2.44 0.68 22.32; 3.18 4.65 21.95; 0.76 0.53 21.98; 0.76 3.27 21.38; 3.19 1.90 21.36; 2.43 3.42 21.00; 4.87 1.75 21.02; 0.34 1.39 19.47; 2.65 3.77 19.43; 0.04 1.67 17.89; 2.42 3.34 17.87; 3.20 1.81 17.63; 0.77 3.16 17.43; 0.79 0.40 16.96; 3.17 4.55 16.89; 2.48 0.57 16.71; 4.85 4.37 16.37; 2.82 0.95 15.14; 0.35 6.92 37.26; 0.07 7.24 35.81; 2.41 8.87 35.28; 3.24 7.44 35.23; 0.77 8.82 35.24; 0.76 6.11 34.60; 3.22 10.21 34.75; 2.43 6.22 34.33; 0.05 10.08 34.32; 0.23 9.65 32.76; 2.75 6.49 32.76; 4.86 10.00 31.19; 2.45 6.17 31.19; 3.19 10.15 30.82; 0.77 6.03 30.84; 0.76 8.77 30.25; 3.19 7.40 30.25; 2.44 8.92 29.88; 4.87 7.25 29.89; 0.28 6.90 28.33; 2.70 9.26 28.32; 4.86 7.25 26.76; 2.44 8.91 26.76; 3.18 7.40 26.40; 0.76 8.77 26.41; 0.76 6.02 25.81; 3.18 10.14 25.81; 2.44 6.17 25.45; 4.86 10.00 25.46; 0.27 9.64 23.90; 2.71 6.51 23.89; 4.86 10.00 22.34; 2.44 6.16 22.33; 3.19 10.14 21.96; 0.76 6.02 21.99; 0.76 8.76 21.41; 3.18 7.40 21.38; 2.43 8.91 21.03; 4.86 7.25 21.05; 0.33 6.92 19.49; 2.64 9.25 19.45; 0.01 7.15 17.92; 2.44 8.83 17.90; 3.18 7.29 17.63; 0.79 8.63 17.43; 0.71 5.85 17.06; 3.24 10.03 16.95; 2.38 6.06 16.74; 0.06 9.86 16.40; 2.36 6.53 15.16; 3.87 9.88 6.00; 0.37 10.49 7.99; 3.86 9.87 9.97; 0.33 10.49 11.92; 3.87 9.88 14.05; 4.41 1.34 6.00; 0.91 1.95 7.99; 4.40 1.35 9.98; 0.89 1.95 11.95; 4.39 1.42 13.93; 1.72 0.12 6.00; 3.06 0.73 7.99; 1.71 0.12 9.97; 3.04 0.74 11.93; 1.57 0.07 13.86; 0.10 3.78 6.00; 1.45 4.39 7.99; 0.10 3.79 9.99; 1.46 4.39 11.99; 0.15 3.81 13.97; 2.25 2.56 6.00; 3.60 3.17 7.99; 2.25 2.57 9.98; 3.60 3.18 11.99; 2.16 2.54 13.96; 0.64 6.22 6.00; 1.98 6.83 7.99; 0.64 6.22 9.98; 1.99 6.83 11.95; 0.68 6.16 14.00; 2.79 5.00 6.00; 4.14 5.61 7.99; 2.80 5.00 9.99; 4.16 5.62 11.99; 2.87 4.88 14.01; 1.18 8.66 6.00; 2.52 9.27 7.99; 1.18 8.66 9.98; 2.52 9.27 12.00; 1.07 8.69 14.01; 3.33 7.44 6.00; 4.68 8.05 7.99; 3.34 7.44 9.98; 4.71 8.06 11.95; 3.44 7.49 13.90"}, "run_times": ["structure search with the learned potential PET-MAD and D3 (145 atoms): 421 s on 16 vCPUs (AMD EPYC).", "r²SCAN+rVV10 relaxation of the stack in our DFT code (145 atoms): 893 s on 32 vCPUs (AMD EPYC).", "r²SCAN+rVV10 gating of the stack with frozen ions in our DFT code, 2 runs (145 atoms): 1,360 to 1,538 s each on 32 vCPUs (AMD EPYC).", "r²SCAN+rVV10 dielectric response of the bulk crystal in our DFT code (10 atoms): 39 s on 16 vCPUs (AMD EPYC)."]}